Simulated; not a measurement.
{"formula": "Y2Ni5B4", "space_group": "C2/m", "property": "plasma frequency and Fermi velocity", "method": {"name": "r²SCAN", "program": "The DFT code and BoltzTraP2 26.3.1", "known_error": "In our tests on 28 metals, its plasma frequencies missed the measured ones by 13% in the median and were mostly too high, most of all in the magnets Fe and FeSn, at 1.7 and 2.6 times the measured."}, "notes": ["BoltzTraP2 interpolated the bands from 409 irreducible k-points. The sums over the Fermi surface are at 300 K, without spin–orbit coupling. The plasma frequency is Drude's, unscreened. All electrons are taken to have one mean free path λ, which isn't calculated. Correlations that make electrons heavier are left out."], "structure": {"cell": {"a": 9.732, "b": 4.973, "c": 6.686, "beta": 126.79}, "sites": [["Y", "4i", 0.2758, 0, 0.848], ["Ni", "2a", 0, 0, 0], ["Ni", "8j", 0.0723, 0.2524, 0.3692], ["B", "4i", 0.222, 0, 0.3432], ["B", "4i", 0.3975, 0, 0.3508]], "relaxed_in": "r²SCAN", "starting_structure": "a calculated one, made by putting other elements into a structure from the Materials Project or the Crystallography Open Database and relaxing it with the learned potential PET-OMat"}, "values": {"plasma_frequency_eV": 3.05, "rms_fermi_velocity_1e5_m_per_s": 3.13, "resistivity_times_mean_free_path_1e-16_ohm_m2": 18.1, "lowest_plasma_frequency_eV": 2.53, "highest_plasma_frequency_eV": 3.75, "resistivity_times_mean_free_path_along_best_axis_1e-16_ohm_m2": 12.1, "resistivity_times_mean_free_path_along_worst_axis_1e-16_ohm_m2": 26.1}, "ground_state": {"method": "r²SCAN", "program": "dft", "energy_above_hull_meV_per_atom": 28, "magnetic_order": "none"}, "notes_on_the_results": {"notes": ["The plasma frequency is 3.75 eV at 13° from a, 2.71 along b and 2.53 at 13° from the normal to the ab plane, with a root mean square of 3.05. On their own k-mesh, these sums have 0.43 states per eV and atom at the Fermi level.", "The resistivity times λ is 12.1 × 10⁻¹⁶ Ω m² at 17° from a, 22.2 along b and 26.1 at 17° from the normal to the ab plane, with a harmonic mean of 18.1."]}, "run_times": {"this_property": ["r²SCAN single point with band energies, 3 runs (11 atoms, 320 k-points): from 12 s (bands at 157 k-points) to 16 s (bands at 320 k-points) on 16 vCPUs (AMD EPYC), summing to 40 s.", "BoltzTraP2, band interpolation and Boltzmann transport, 2 runs (11 atoms, 6 bands): 3 s (157 irreducible k-points) and 4 s (409 irreducible k-points) on 4 vCPUs (AMD EPYC).", "Together these used 11 vCPU-minutes."]}}